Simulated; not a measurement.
{"film": "amorphous In–Ga–Zn oxide (In:Ga:Zn = 5:1:6)", "defect": "one added H", "method": "Plane-wave PAW DFT in VASP 6.6.1, with the potentials In_d, Ga_d_GW, Zn, O and H, at 450 eV, in a periodic amorphous cell of about 72 metal atoms, made self-consistent at the one k-point (¼, ¼, ¼). Each run begins with a rough one in PBEsol, which in a charged cell gives a BRMIX warning, as it starts from neutral atoms. Every run is a single point at a structure that r²SCAN relaxed in our DFT code, in a cell that a learned potential had quenched. A defect's structure is a minimum from a search about one site. It needn't be the lowest there, nor its charge the stable one. The cell has one defect for about 100 O, and a uniform background cancels any charge. Its O are matched to the perfect film's by the least movement, which also names any vacant site, and a distance from the defect is from the nearest of that site and its H. r²SCAN and LAK are meta-GGAs, and HSE06 is a screened hybrid. A shift is a core electron's binding energy, as XPS sees it, less its element's mean in the perfect cell. An initial-state shift has no hole, and is that of the depth of r²SCAN's 1s level, for the metals too. A shift with the hole comes from the cost in total energy of taking an electron from one atom's O 1s, In 3d, Ga 2p or Zn 2p shell and out of the cell, while the valence electrons relax, without spin, and the atoms and the other core electrons are held. That cost less the 1s level's depth is set against its mean over eight O, or two atoms of that metal, drawn at random from the perfect cell, and the difference is added to the initial-state shift. A defect's cell is aligned with the perfect one on the levels of the half of the atoms that lie furthest from the defect. The atoms described are any hydroxyl's O, the nearest metal to any H on metal and, where electrons are trapped, the nearby metal or pair of metals whose spheres gain most s electrons in r²SCAN. Beside an H, those must also match the metals that hold the electrons in our DFT code. If that leaves no O or no metal, the most changed one is added, which is that within 4 Å whose 1s level the defect moves most, up or down. In, Ga and Zn count as bonded to O within 2.65, 2.35 and 2.5 Å, and to H within 2.45, 2.2 and 2.25, and H to O within 1.3.", "film's_making": "The film is modelled by 7 cubic, periodic and stoichiometric cells of 162 atoms, with no surface and no hydrogen of their own. A learned potential cooled each from a melt, at 10 K/ps from 1,900 to 700 K, at no pressure. 1 more of this film's cells was dropped for beginning to crystallise. r²SCAN relaxed the cells to zero pressure, though a cube keeps a shear stress of about 1 GPa, and aged them: it put a vacancy (neutral, and +2) or a proton at each O, or a hydride beside each metal atom, relaxed, undid that and relaxed again, and kept any form that was over 0.04 eV lower with no O–O or metal–metal bond. A wider search can still find lower ones. A sputtered or ALD film isn't made so, and its structure may differ.", "known_errors": "An initial-state shift can have the wrong sign beside a defect: in our first 450 or so defects, r²SCAN's hole added 0.4 to 1.0 eV at a hydroxyl, and took 0.3 to 1.0 eV from a metal with trapped electrons, 0.2 ± 0.1 from a hydride's metal and 0.1 ± 0.2 from an O beside a vacancy. Beside a charged defect that was alone, with no free carriers, the shifts would be roughly 0.2 eV higher for each positive charge and lower for each negative one, which can be 100% of them, and that isn't added. The few drawn atoms leave the zero of the shifts with a hole unsure by about 0.04 eV, or 8% of a shift of 0.5 eV. In five defects' cells, a cutoff of 600 eV or four k-points moved r²SCAN's shifts by at most 0.01 eV, or 2% of their mean size. Between gases, such shifts were within about 5% of those of PySCF with all electrons, though each metal had only two or three gases. No larger cell was tried, and no second code has repeated a film.", "lab_check": "Against hydroxyls' measured O 1s shifts in eight crystalline hydroxides and oxyhydroxides, r²SCAN's were 14% (0.16 eV) off on average, mostly too small, which passes our bar of 25%. LAK's and HSE06's were 12% off. In amorphous InGaZnO₄, ZnGa₂O₄ and ZnAl₂O₄, seven separations of O 1s from a metal's line, less the same in that metal's own oxide, were 92% (0.23 eV) off in r²SCAN, which misses that bar, though the sources themselves scatter by 0.1 to 0.3 eV. The shifts of metal–metal bonds in GaSe and InSe had the right sign and were 33% too small, but are too few for a test. No shift at a vacancy or a hydride was checked.", "series": "XPS shifts: added H atoms in amorphous In–Ga–Zn oxide (In:Ga:Zn = 5:1:6)", "cell": {"name": "cell 5, site 156", "atoms_with_no_defect": "In30 Ga6 Zn36 O90", "side_Å": 12.78, "film's_density_g/cm³": 6.14}, "charge": "+1", "hydrogen_is": "a hydroxyl", "atoms_within_4_Å_of_the_defect_or_described_below,_by_their_numbers_in_this_cell,_xyz_in_Å": "H 162: 0.00 0.00 0.00; O 156: -0.97 0.07 -0.10; O 146: 1.85 -0.82 -0.60; O 113: 1.08 1.95 -1.00; Zn 71: -1.00 1.71 -1.46; Zn 61: -1.48 -1.81 -0.80; Zn 45: -1.82 0.21 1.72; Zn 43: 1.32 -2.16 0.77; Zn 50: 2.64 0.91 -0.19; O 103: 0.75 -1.47 2.45; O 131: -0.11 -3.03 -0.23; In 18: 0.94 -0.56 -2.86; O 93: -0.94 -1.54 -2.66; O 151: -1.08 1.30 3.08; O 108: -0.52 1.06 -3.36; O 75: -1.46 3.30 -0.29; O 118: -2.32 -1.49 2.55; In 29: 0.60 3.76 -0.01; O 126: -3.06 1.53 -1.76; O 157: 3.52 0.62 1.55; O 100: -3.75 0.24 1.13; O 94: -3.32 -2.09 -0.25; In 4: 2.33 -0.41 3.18; Zn 59: -3.89 -0.01 -0.79", "about_this_form": ["The film doesn't go back once this defect is undone, so its changes include a lasting rearrangement."], "atoms": [{"line": "O 1s of atom 156", "is": "a hydroxyl's O", "neighbours_(and_how_many_O_each_metal_has)": "Zn at 2.01 Å (4 O), Zn at 2.08 Å (4 O), Zn at 2.14 Å (5 O); H at 0.974 Å", "from_the_defect_Å": 0.97, "in_the_perfect_film": "Zn at 1.95 Å (4 O), Zn at 2.01 Å (5 O), Zn at 2.04 Å (4 O), Zn at 2.07 Å (4 O)", "moved_from_there_Å": 0.17, "initial-state_shift_in_r²SCAN_eV": 1.05, "of_which_the_change_from_the_perfect_film_eV": 1.18, "shift_with_the_hole_eV": {"r²SCAN": 1.89, "LAK": 2.03, "HSE06": 1.89}}, {"line": "Zn 2p of atom 43", "is": "the most changed metal within 4 Å", "neighbours": "O at 1.90, 1.95, 1.99 and 2.09 Å; nearest metal Zn at 2.89 Å", "from_the_defect_Å": 2.65, "in_the_perfect_film": "O at 1.90, 1.94, 1.99 and 2.07 Å; nearest metal Zn at 2.69 Å", "moved_from_there_Å": 1.2, "initial-state_shift_in_r²SCAN_eV": 0.15, "of_which_the_change_from_the_perfect_film_eV": 0.32, "shift_with_the_hole_eV": {"r²SCAN": -0.01, "LAK": 0.0, "HSE06": 0.0}}], "other_atoms_within_4_Å": {"columns": "the atom (and its neighbours), its distance from the defect in Å, its initial-state shift in r²SCAN, and the change in that from the perfect film, in eV", "rows": ["O 146 (InZn3) 2.11 0.20 -0.02", "O 113 (In2Zn2) 2.45 -0.06 0.02", "Zn 71 (5 O) 2.47 0.10 0.13", "Zn 61 (4 O) 2.47 0.05 0.13", "Zn 45 (4 O) 2.51 -0.22 0.16", "Zn 50 (4 O) 2.80 0.17 -0.03", "O 103 (In2Zn) 2.95 -0.06 -0.03", "O 131 (InZn3) 3.04 0.07 0.20", "In 18 (6 O) 3.06 0.39 -0.05", "O 93 (In2Zn2) 3.21 0.06 0.04", "O 151 (GaZn2) 3.52 -0.01 -0.01", "O 108 (In3Zn) 3.56 0.34 0.03", "O 75 (In2Zn2) 3.62 -0.05 0.12", "O 118 (In2Zn) 3.76 -0.52 0.08", "In 29 (5 O) 3.81 0.10 0.05", "O 126 (In2Zn3, was InZn3) 3.85 -0.16 0.10", "O 157 (InZn3) 3.89 0.36 -0.05", "O 100 (InZn3) 3.92 0.20 0.08", "O 94 (In2Zn2) 3.93 0.22 0.14", "In 4 (5 O) 3.96 0.20 -0.02", "Zn 59 (5 O) 3.97 0.14 0.07"]}, "initial-state_shifts_in_r²SCAN_of_the_cell's_89_O_other_than_a_hydroxyl's": {"mean_change_from_the_perfect_film_of_the_13_within_4_Å_eV": 0.05, "greatest_eV": {"here": 0.91, "at_the_same_sites_in_the_perfect_film": 0.98}, "number_over_+0.8_eV": {"here": 3, "at_the_same_sites_in_the_perfect_film": 3}}, "rough_addition_to_the_shifts_beside_the_defect_if_it_were_alone,_with_no_background_or_free_carriers,_as_a_point_charge_in_the_film's_calculated_static_permittivity_eV": 0.19, "mean_seconds_for_one_hole_on_16_vCPUs,_with_the_last_two_starting_from_r²SCAN's_orbitals": {"the start in PBEsol": 201, "r²SCAN": 289, "LAK": 360, "HSE06": 2224}, "run_times": ["r²SCAN ground state, with core levels and field gradients, in VASP, 2 runs (162 to 163 atoms): 504 to 580 s each on 16 vCPUs (AMD EPYC, Intel Xeon).", "single points with a core hole in r²SCAN, then LAK, then HSE06, in VASP, 2 runs (163 atoms): 2,914 to 3,236 s each on 16 vCPUs (Intel Xeon).", "LAK ground state, with core levels and field gradients, in VASP (163 atoms): 710 s on 16 vCPUs (AMD EPYC).", "HSE06 ground state, with core levels and field gradients, in VASP (163 atoms): 2,758 s on 16 vCPUs (Intel Xeon)."]}